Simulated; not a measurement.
{"formula": "La4Y3S8", "space_group": "C2/m", "property": "orbital make-up of the electronic states", "method": {"name": "r²SCAN+rVV10, with Löwdin's projections of the states", "program": "our DFT code", "known_error": "In our tests on 61 crystals, our DFT code and VASP agreed within 0.05 eV on a centre and 1 point on a share nine times in ten, but another choice of orbitals often changes a share by 10 to 60% of itself, and typically moves a centre by 0.1 eV, or by 0.3 for an early metal's d and 0.7 for a metal's p."}, "notes": ["Our DFT code projects the states on free atoms' orbitals, made orthogonal by Löwdin's method, and our own script averages over energy, so counts and shares are approximate.", "A shell's centre is the mean energy of the middle 80% of its filled states, over all its element's atoms, and its marks are the means around their 10% and 90% points. Its count includes its share of the bonds, so a formally empty shell has one too.", "Energies are from the Fermi level, and states are counted down to −12 eV, or −17 for La 5d, Y 4d and S 3p. A shell may have gaps between its marks, so its centre is a mean and needn't be a level. Weight in a distant band can pull a mark far out, and the centre too.", "Densities of states are of both spins, and are converged to about 5%, except beside narrow peaks and in dips. Those at the Fermi level are averaged over about 0.1 eV, so beside a steep edge they take in its tail.", "The rest of the states lies in shells that aren't named, such as most elements' outer s, or in no orbital, as between the atoms. Most metals' empty p shells aren't projected on, so their neighbours' counts and shares take in part of that weight.", "The d shells of La and Y are wide enough to take in part of the neighbours' states, so their weight in the filled states and at the Fermi level can be too high.", "The f shell of La is empty in the free atom, so its count is mixed in from other states, and its weight in the filled states and at the Fermi level depends much on the projection."], "values": {"filled_shells": {"La 5d": {"electrons_per_atom": 2.1, "centre_eV": null, "lower_mark_eV": null, "upper_mark_eV": -0.4}, "La 4f": {"electrons_per_atom": 0.2, "centre_eV": -2.94, "lower_mark_eV": -5.0, "upper_mark_eV": -0.2}, "Y 4d": {"electrons_per_atom": 1.9, "centre_eV": null, "lower_mark_eV": null, "upper_mark_eV": -0.3}, "S 3p": {"electrons_per_atom": 4.6, "centre_eV": -4.51, "lower_mark_eV": -5.6, "upper_mark_eV": -3.4}}, "states_at_the_fermi_level_per_eV_per_atom": 0.38, "mean_states_per_eV_per_atom_in_ranges_from_the_fermi_level": {"−1.5 to 0 eV": 0.22, "−0.3 to 0 eV": 0.36, "0 to 0.3 eV": 0.43, "0 to 1.5 eV": 0.68}, "shares_at_the_fermi_level_percent": {"La 5d": 45, "Y 4d": 33, "La 4f": 9, "S 3p": 9, "the rest": 5}, "states_at_the_fermi_level_per_eV_per_atom_of_its_element": {"La 5d": 0.64, "La 4f": 0.13, "Y 4d": 0.62, "S 3p": 0.063}}, "structure": {"cell": {"a": 11.394, "b": 11.401, "c": 8.031, "beta": 134.74}, "sites": [["La", "2a", 0, 0, 0], ["La", "2d", 0, 0.5, 0.5], ["La", "4e", 0.25, 0.25, 0], ["Y", "2b", 0, 0.5, 0], ["Y", "4f", 0.25, 0.25, 0.5], ["S", "4g", 0, 0.2566, 0], ["S", "4h", 0, 0.2461, 0.5], ["S", "4i", 0.2523, 0, 0.5132], ["S", "4i", 0.2541, 0, 0.9936]], "relaxed_in": "r²SCAN+rVV10", "starting_structure": "a calculated one from the Alexandria database"}, "ground_state": {"method": "r²SCAN+rVV10", "program": "our DFT code", "energy_above_hull_meV_per_atom": 82, "magnetic_order": "none"}, "notes_on_the_results": {"notes": ["Part of La 5d lies far down, among the s bands, which pull its lower mark down to −11.2 eV, and can pull its centre too, which comes out at −4.12 eV, so neither is given as a value.", "Part of Y 4d lies far down, among the s bands, which pull its lower mark down to −10.3 eV, and can pull its centre too, which comes out at −3.79 eV, so neither is given as a value.", "Within 1.5 eV of the Fermi level the density of states, per eV and atom and averaged over about 0.1 eV, is highest (1.21) at the upper end of that range. Within 1.5 eV of the Fermi level it is lowest (0.040) at the lower end of that range."]}, "run_times": {"this_property": ["Our DFT code, r²SCAN+rVV10 single point with density of states (15 atoms, 6×6×6 k-mesh, 1,200-point k-mesh for the density of states): 81 s on 16 vCPUs (AMD EPYC)."]}}